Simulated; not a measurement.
{"formula": "C12H5N5O2S6", "space_group": "P-1", "property": "orbital make-up of the electronic states", "method": {"name": "r²SCAN+rVV10, with Löwdin's projections of the states", "program": "our DFT code", "known_error": "In our tests on 61 crystals, our DFT code and VASP agreed within 0.05 eV on a centre and 1 point on a share nine times in ten, but another choice of orbitals often changes a share by 10 to 60% of itself, and typically moves a centre by 0.1 eV, or by 0.3 for an early metal's d and 0.7 for a metal's p."}, "notes": ["Our DFT code projects the states on free atoms' orbitals, made orthogonal by Löwdin's method, and our own script averages over energy, so counts and shares are approximate.", "A shell's centre is the mean energy of the middle 80% of its filled states, over all its element's atoms, and its marks are the means around their 10% and 90% points. Its count includes its share of the bonds, so a formally empty shell has one too.", "Energies are from the valence-band top, and states are counted down to −12 eV. A shell may have gaps between its marks, so its centre is a mean and needn't be a level. Weight in a distant band can pull a mark far out, and the centre too.", "The shares of the highest filled and the lowest empty state are means over any states that are degenerate with them. Those within 0.3 eV can differ, since a flatter band nearby can outweigh that state.", "The rest of the states lies in shells that aren't named, such as most elements' outer s, or in no orbital, as between the atoms."], "caution": "Some of these results are doubtful; see the notes after them.", "values": {"filled_shells": {"C 2p": {"electrons_per_atom": 2.5, "centre_eV": -6.38, "lower_mark_eV": -10.2, "upper_mark_eV": -2.5}, "H 1s": {"electrons_per_atom": 0.6, "centre_eV": -7.77, "lower_mark_eV": -10.7, "upper_mark_eV": -5.3}, "O 2p": {"electrons_per_atom": 4.4, "centre_eV": -4.87, "lower_mark_eV": -9.7, "upper_mark_eV": -2.6}, "N 2p": {"electrons_per_atom": 3.1, "centre_eV": -5.72, "lower_mark_eV": -9.8, "upper_mark_eV": -3.1}, "S 3p": {"electrons_per_atom": 3.5, "centre_eV": -5.19, "lower_mark_eV": -9.2, "upper_mark_eV": -2.1}}, "shares_within_0.3_eV_of_the_valence_band_top_percent": {"S 3p": 52, "C 2p": 36, "N 2p": 5, "O 2p": 4, "the rest": 3}, "shares_within_0.3_eV_of_the_conduction_band_bottom_percent": {"C 2p": 33, "N 2p": 25, "S 3p": 21, "O 2p": 19, "the rest": 3}, "shares_of_the_highest_filled_state_percent": {"S 3p": 56, "C 2p": 36, "N 2p": 3, "O 2p": 3, "the rest": 3}, "shares_of_the_lowest_empty_state_percent": {"C 2p": 33, "N 2p": 25, "S 3p": 20, "O 2p": 18, "the rest": 4}}, "structure": {"cell": {"a": 7.006, "b": 8.814, "c": 13.396, "alpha": 75.82, "beta": 77.5, "gamma": 77.47}, "sites": [["C", "2i", 0.0908, 0.19, 0.2942], ["C", "2i", 0.1379, 0.0844, 0.3795], ["C", "2i", 0.1736, 0.9191, 0.2403], ["C", "2i", 0.205, 0.8002, 0.1861], ["C", "2i", 0.2414, 0.6414, 0.0436], ["C", "2i", 0.2909, 0.5323, 0.1272], ["C", "2i", 0.2733, 0.3418, 0.6853], ["C", "2i", 0.2925, 0.2315, 0.6186], ["C", "2i", 0.3007, 0.2824, 0.7922], ["C", "2i", 0.3363, 0.0646, 0.66], ["C", "2i", 0.3546, 0.1224, 0.8303], ["C", "2i", 0.3697, 1.0134, 0.766], ["H", "2i", 0.0436, 0.3167, 0.289], ["H", "2i", 0.1456, 0.113, 0.4524], ["H", "2i", 0.2395, 0.6153, 0.9689], ["H", "2i", 0.3382, 0.4064, 0.1285], ["H", "2i", 0.3779, 0.0807, 0.9103], ["O", "2i", 0.1871, 0.5268, 0.8367], ["O", "2i", 0.3174, 0.3319, 0.9501], ["N", "2i", 0.2401, 0.493, 0.6343], ["N", "2i", 0.2739, 0.3007, 0.5203], ["N", "2i", 0.2681, 0.3869, 0.8636], ["N", "2i", 0.3556, 0.9467, 0.6107], ["N", "2i", 0.4146, 0.8543, 0.7949], ["S", "2i", 0.098, 0.1185, 0.1837], ["S", "2i", 0.1689, 0.8361, 0.0569], ["S", "2i", 0.1921, 0.8853, 0.3722], ["S", "2i", 0.2381, 0.4903, 0.5143], ["S", "2i", 0.279, 0.6, 0.24], ["S", "2i", 0.4117, 0.7843, 0.6948]], "relaxed_in": "r²SCAN+rVV10", "starting_structure": "a measured one from the Crystallography Open Database"}, "ground_state": {"method": "r²SCAN+rVV10", "program": "our DFT code", "energy_above_hull_meV_per_atom": 413, "magnetic_order": "none"}, "notes_on_the_results": {"notes": ["What a shell has below the lowest energy that is counted, as in the 2s bands of N, O and F, is left out, so its count can be short. That limit may run through a band here, so the marks and centres of C 2p and H 1s may depend on it.", "The remaining notes are on the crystal's structure and ground state.", "The crystal's relaxation moved far from the starting structure.", "Its volume ends 8% smaller and its cell's a ends 7% shorter than in the measured structure from which it began. The calculation leaves out thermal and zero-point expansion.", "In r²SCAN+rVV10, a gap as narrow as this crystal's is often half the real one, or less."]}, "run_times": {"this_property": ["Our DFT code, r²SCAN+rVV10 single point with density of states (60 atoms, 60 k-points, 315-point k-mesh for the density of states): 6.2 min on 16 vCPUs (Intel Xeon)."]}}